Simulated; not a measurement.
{"formula": "PbMnPtO6", "space_group": "P-31c", "property": "refractive index and optical absorption", "method": {"name": "r²SCAN by independent particles, moved to HSE06's gap, without excitons, local fields, phonons or spin–orbit coupling", "program": "dft", "known_error": "We have no test on magnets, and in our tests on 54 other crystals with direct gaps over 1.2 eV, it missed the refractive index measured below the gap by 3% on average."}, "notes": ["HSE06 can hold up moments and open a false gap in a compound that is really a metal, as many with one d electron or a mixed valence are.", "The onsets share the error of HSE06's gap. In our tests on 44 magnetic insulators of 3d metals, HSE06 missed the measured gap, mostly an edge of absorption, by 0.7 eV on average, and was usually too wide.", "The remaining notes are on the crystal's structure and ground state.", "r²SCAN can choose the wrong magnetic order, or give one to a crystal that really has none."], "caution": "Some of these results are doubtful; see the notes after them.", "values": {"refractive_index_at_long_wavelengths": 3.15, "electronic_permittivity": 9.9, "refractive_index_at_589_nm": 3.37, "refractive_index_at_589_nm_by_polarisation": {"across c": 3.51, "along c": 3.15}, "birefringence_at_long_wavelengths": 0.059, "birefringence_at_589_nm": 0.427, "abbe_number": null, "onset_of_direct_absorption_at_1_per_μm_eV": 1.17, "onset_above_band_gap_eV": 0.1, "onset_of_direct_absorption_at_10_per_μm_eV": 1.55, "direct_absorption_at_589_nm_per_μm": 24, "efficiency_of_an_ideal_solar_cell_0.5_μm_thick_by_direct_absorption_percent": 29.3}, "structure": {"cell": {"a": 5.069, "c": 9.259}, "sites": [["Pb", "2b", 0, 0, 0], ["Mn", "2c", "1/3", "2/3", 0.25], ["Pt", "2d", "2/3", "1/3", 0.25], ["O", "12i", 0.015, 0.3688, 0.1353]], "relaxed_in": "r²SCAN", "starting_structure": "a calculated one from the Alexandria database"}, "ground_state": {"method": "r²SCAN", "program": "dft", "energy_above_hull_meV_per_atom": 43, "magnetic_order": "antiferromagnetic"}, "notes_on_the_results": {"notes": ["Every transition is moved up by 0.90 eV, which makes the least direct gap 1.16 eV, as in HSE06. The band gap in HSE06 is 1.07 eV, and without phonons nothing is absorbed between the two.", "The transition across r²SCAN's least direct gap is weak: its Kane energy 2|p|²/m is 0.08 eV, as a mean over polarisations (0.12 across c and 0.00 along c). That is summed over the 2 transitions within about 0.03 eV of the lowest. No transition at that point up to 3.0 eV higher has a mean Kane energy of 1 eV.", "The polarisations' onsets lie close together: their spread, from where one reaches 1 per μm to where all do, is 0.05 eV.", "Up to 8 eV, the mean ε₂, smoothed by 0.1 eV, has peaks of 9.9 at 2.5 eV and 8.1 at 5.8 eV.", "Light of 589 nm lies above the direct gap, so the index there is the real part of a complex one, which we haven't tested and which can change fast with the wavelength. The mean index doesn't rise from 656 nm to 486, where it is 3.53 and 3.09, so it has no Abbe number.", "Sunlight (AM1.5G) offers 44.8 mA/cm² above the band gap of 1.07 eV, of which a film 500 nm thick on a mirror, with no reflection at its front, absorbs 40.9 by direct transitions. With only the radiative loss of a perfect absorber with that gap, a film's efficiency would be 29.3%. That is as uncertain as the absorption near the edge.", "The shift exceeds the gap that it corrects, so the strength of the absorption near the edge is uncertain. Where that absorption is strong, the index is uncertain too, even at long wavelengths. In a magnet one shift for all transitions is crude, and those within an ion's own shell, which colour many such crystals, are missing. If p, d or f levels of Pb and Pt form a band edge, spin–orbit coupling mixes them, which can brighten a weak or forbidden transition, though not one that parity forbids.", "The order of its spins splits polarisations that the given structure makes alike, so the spread of the onsets is unsure, and the birefringence may owe something to that order.", "The remaining notes are on the crystal's structure and ground state.", "The ground state's band edges weren't searched for again with spin–orbit coupling, so its gap with that may be too wide.", "Without a U, the gap in r²SCAN of a compound with moments on an open d shell can be several times too narrow."]}, "run_times": {"this_property": ["HSE06 single point with band energies (36 atoms, 16 k-points, bands at 6 k-points, spin-polarised): 2.8 min on 16 vCPUs (AMD EPYC).", "r²SCAN single point with independent-particle optics (36 atoms, 300 k-points, 301 bands, k·p interpolation between the k-points, spin-polarised): 3.9 min on 16 vCPUs (AMD EPYC).", "r²SCAN single point with independent-particle optics (36 atoms, 300 k-points, 1 k-point for the optics, 81 empty bands, spin-polarised): 97 s on 16 vCPUs (AMD EPYC).", "Together these used 2.2 vCPU-hours."]}}